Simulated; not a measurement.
{"formula": "CaScAlSiO6", "space_group": "C2", "property": "Raman spectrum", "method": {"name": "harmonic modes at Γ, from force constants, Born charges and Raman tensors by perturbation theory in r²SCAN, with Placzek's formula for a powder's areas at 532 nm and 300 K, off resonance", "program": "The DFT code, with our own scripts for the modes, their symmetries and their areas", "known_error": "In our tests on 40 insulators, half of 110 measured Raman lines were met within 1.4%, and nine in ten within 7%; the line of largest area was the one that is measured strongest in 8 of 10 crystals (whose spectra we took from memory), and no efficiency was set against a measured one."}, "notes": ["Strongest means of largest area. Widths aren't calculated, and a narrow line may stand taller.", "Only a few kinds of bond are examined in naming a mode's motion, so it may also stretch others.", "Stability away from Γ wasn't calculated.", "The remaining notes are on the crystal's structure and ground state.", "The gap in r²SCAN is typically 20 to 30% too narrow, by our tests."], "structure": {"cell": {"a": 9.913, "b": 8.987, "c": 5.466, "beta": 106.07}, "sites": [["Ca", "2a", 0, 0, 0], ["Ca", "2b", 0, 0.3779, 0.5], ["Sc", "2a", 0, 0.5903, 0], ["Sc", "2b", 0, 0.7828, 0.5], ["Al", "4c", 0.2109, 0.094, 0.5172], ["Si", "4c", 0.2071, 0.2777, 0.0146], ["O", "4c", 0.1062, 0.5935, 0.3822], ["O", "4c", 0.121, 0.7755, 0.8963], ["O", "4c", 0.1291, 0.9283, 0.4081], ["O", "4c", 0.1386, 0.4386, 0.9254], ["O", "4c", 0.146, 0.1709, 0.7626], ["O", "4c", 0.1475, 0.2117, 0.2439]], "relaxed_in": "r²SCAN", "starting_structure": "a calculated one from the Alexandria database"}, "values": {"lines_allowed_by_symmetry": 57, "strongest_line_cm-1": 324, "strongest_line_percent_of_area": 12, "strongest_line_efficiency_1e-9_per_cm_per_sr": 14, "total_efficiency_1e-9_per_cm_per_sr": 120, "lines": [{"frequency_cm-1": 109, "symmetry": "B", "area_percent_of_strongest": 3, "kinetic_energy_and_motion": "Ca 72%"}, {"frequency_cm-1": 131, "symmetry": "A", "area_percent_of_strongest": 22, "kinetic_energy_and_motion": "O 69%"}, {"frequency_cm-1": 138, "symmetry": "B", "area_percent_of_strongest": 2, "kinetic_energy_and_motion": "Ca 62%, O 20%"}, {"frequency_cm-1": 150, "symmetry": "B", "area_percent_of_strongest": 11, "kinetic_energy_and_motion": "O 40%, Ca 19%, Sc 18%"}, {"frequency_cm-1": 160, "symmetry": "B", "area_percent_of_strongest": 3, "kinetic_energy_and_motion": "O 65%, Sc 16%"}, {"frequency_cm-1": 169, "symmetry": "B", "area_percent_of_strongest": 4, "kinetic_energy_and_motion": "O 57%, Sc 32%"}, {"frequency_cm-1": 187, "symmetry": "A", "area_percent_of_strongest": 3, "kinetic_energy_and_motion": "Ca 55%, O 23%"}, {"frequency_cm-1": 205, "symmetry": "B", "area_percent_of_strongest": 6, "kinetic_energy_and_motion": "Ca 65%, O 17%"}, {"frequency_cm-1": 209, "symmetry": "A", "area_percent_of_strongest": 2, "kinetic_energy_and_motion": "O 64%, Sc 20%"}, {"frequency_cm-1": 215, "symmetry": "A", "area_percent_of_strongest": 20, "kinetic_energy_and_motion": "O 47%, Ca 23%"}, {"frequency_cm-1": 219, "symmetry": "A", "area_percent_of_strongest": 13, "kinetic_energy_and_motion": "Ca 46%, O 29%"}, {"frequency_cm-1": 233, "symmetry": "A", "area_percent_of_strongest": 36, "kinetic_energy_and_motion": "O 32%, Sc 26%, Ca 23%"}, {"frequency_cm-1": 241, "symmetry": "B", "area_percent_of_strongest": 3, "kinetic_energy_and_motion": "O 66%, Ca 22%"}, {"frequency_cm-1": 256, "symmetry": "B", "area_percent_of_strongest": 3, "kinetic_energy_and_motion": "O 66%"}, {"frequency_cm-1": 272, "symmetry": "A", "area_percent_of_strongest": 14, "kinetic_energy_and_motion": "O 68%"}, {"frequency_cm-1": 274, "symmetry": "B", "area_percent_of_strongest": 5, "kinetic_energy_and_motion": "Ca 64%, O 26%"}, {"frequency_cm-1": 276, "symmetry": "B", "area_percent_of_strongest": 5, "kinetic_energy_and_motion": "Sc 45%, O 42%"}, {"frequency_cm-1": 292, "symmetry": "A", "area_percent_of_strongest": 10, "kinetic_energy_and_motion": "O 75%"}, {"frequency_cm-1": 295, "symmetry": "B", "area_percent_of_strongest": 8, "kinetic_energy_and_motion": "O 50%, Sc 32%"}, {"frequency_cm-1": 301, "symmetry": "B", "area_percent_of_strongest": 19, "kinetic_energy_and_motion": "O 63%, Sc 17%, Ca 16%"}, {"frequency_cm-1": 316, "symmetry": "B", "area_percent_of_strongest": 24, "kinetic_energy_and_motion": "O 49%, Sc 28%"}, {"frequency_cm-1": 321, "symmetry": "A", "area_percent_of_strongest": 44, "kinetic_energy_and_motion": "O 66%, Sc 24%"}, {"frequency_cm-1": 324, "symmetry": "A", "area_percent_of_strongest": 100, "kinetic_energy_and_motion": "O 85%"}, {"frequency_cm-1": 346, "symmetry": "B", "area_percent_of_strongest": 32, "kinetic_energy_and_motion": "O 71%"}, {"frequency_cm-1": 349, "symmetry": "A", "area_percent_of_strongest": 17, "kinetic_energy_and_motion": "O 72%"}, {"frequency_cm-1": 354, "symmetry": "B", "area_percent_of_strongest": 32, "kinetic_energy_and_motion": "O 74%, Sc 16%"}, {"frequency_cm-1": 369, "symmetry": "B", "area_percent_of_strongest": 14, "kinetic_energy_and_motion": "O 78%"}, {"frequency_cm-1": 372, "symmetry": "A", "area_percent_of_strongest": 19, "kinetic_energy_and_motion": "O 77%, Sc 16%"}, {"frequency_cm-1": 385, "symmetry": "A", "area_percent_of_strongest": 10, "kinetic_energy_and_motion": "O 67%"}, {"frequency_cm-1": 404, "symmetry": "B", "area_percent_of_strongest": 15, "kinetic_energy_and_motion": "O 80%"}, {"frequency_cm-1": 405, "symmetry": "A", "area_percent_of_strongest": 45, "kinetic_energy_and_motion": "O 88%"}, {"frequency_cm-1": 409, "symmetry": "B", "area_percent_of_strongest": 11, "kinetic_energy_and_motion": "O 83%"}, {"frequency_cm-1": 446, "symmetry": "A", "area_percent_of_strongest": 4, "kinetic_energy_and_motion": "O 66%, Al 24%"}, {"frequency_cm-1": 466, "symmetry": "B", "area_percent_of_strongest": 4, "kinetic_energy_and_motion": "O 53%, Sc 24%"}, {"frequency_cm-1": 479, "symmetry": "A", "area_percent_of_strongest": 5, "kinetic_energy_and_motion": "O 77%"}, {"frequency_cm-1": 486, "symmetry": "B", "area_percent_of_strongest": 7, "kinetic_energy_and_motion": "O 84%"}, {"frequency_cm-1": 497, "symmetry": "A", "area_percent_of_strongest": 41, "kinetic_energy_and_motion": "O 75%"}, {"frequency_cm-1": 525, "symmetry": "B", "area_percent_of_strongest": 5, "kinetic_energy_and_motion": "O 45%, Al 24%, Sc 23%"}, {"frequency_cm-1": 529, "symmetry": "A", "area_percent_of_strongest": 9, "kinetic_energy_and_motion": "O 89%"}, {"frequency_cm-1": 541, "symmetry": "A", "area_percent_of_strongest": 40, "kinetic_energy_and_motion": "O 64%, Si 23%"}, {"frequency_cm-1": 553, "symmetry": "B", "area_percent_of_strongest": 2, "kinetic_energy_and_motion": "O 66%"}, {"frequency_cm-1": 588, "symmetry": "B", "area_percent_of_strongest": "<1", "kinetic_energy_and_motion": "O 59%, Si 23%"}, {"frequency_cm-1": 616, "symmetry": "A", "area_percent_of_strongest": 11, "kinetic_energy_and_motion": "O 40%, Al 31%, Si 29%"}, {"frequency_cm-1": 626, "symmetry": "A", "area_percent_of_strongest": 22, "kinetic_energy_and_motion": "O 55%, Si 23%, Al 21%"}, {"frequency_cm-1": 648, "symmetry": "B", "area_percent_of_strongest": 1, "kinetic_energy_and_motion": "Al 39%, O 33%, Si 26%; stretches Al–O"}, {"frequency_cm-1": 751, "symmetry": "B", "area_percent_of_strongest": 8, "kinetic_energy_and_motion": "O 74%, Al 25%; stretches Al–O"}, {"frequency_cm-1": 777, "symmetry": "A", "area_percent_of_strongest": 6, "kinetic_energy_and_motion": "O 76%, Al 20%; stretches Al–O"}, {"frequency_cm-1": 813, "symmetry": "B", "area_percent_of_strongest": 17, "kinetic_energy_and_motion": "O 64%, Al 31%; stretches Al–O"}, {"frequency_cm-1": 831, "symmetry": "A", "area_percent_of_strongest": 10, "kinetic_energy_and_motion": "O 67%, Al 29%; stretches Al–O"}, {"frequency_cm-1": 874, "symmetry": "B", "area_percent_of_strongest": 1, "kinetic_energy_and_motion": "O 71%, Si 24%; stretches Si–O"}, {"frequency_cm-1": 899, "symmetry": "A", "area_percent_of_strongest": 6, "kinetic_energy_and_motion": "O 69%, Si 29%; stretches Si–O"}, {"frequency_cm-1": 902, "symmetry": "B", "area_percent_of_strongest": 5, "kinetic_energy_and_motion": "O 67%, Si 32%; stretches Si–O"}, {"frequency_cm-1": 918, "symmetry": "A", "area_percent_of_strongest": 20, "kinetic_energy_and_motion": "O 84%; stretches Si–O and Al–O"}, {"frequency_cm-1": 946, "symmetry": "B", "area_percent_of_strongest": 8, "kinetic_energy_and_motion": "O 83%; stretches Si–O"}, {"frequency_cm-1": 949, "symmetry": "A", "area_percent_of_strongest": 14, "kinetic_energy_and_motion": "O 71%, Si 28%; stretches Si–O"}, {"frequency_cm-1": 962, "symmetry": "B", "area_percent_of_strongest": 20, "kinetic_energy_and_motion": "O 61%, Si 39%; stretches Si–O"}, {"frequency_cm-1": 972, "symmetry": "A", "area_percent_of_strongest": 8, "kinetic_energy_and_motion": "O 66%, Si 33%; stretches Si–O"}], "optical_modes_by_where_symmetry_allows_them": {"Raman and infrared": "27A + 30B"}, "mean_electronic_permittivity": 3.17}, "ground_state": {"method": "r²SCAN", "program": "dft", "energy_above_hull_meV_per_atom": 12, "magnetic_order": "none"}, "notes_on_the_results": {"notes": ["In the vibration at 324 cm⁻¹, with the largest move of an atom taken as 0.1 Å, the first-order changes of length include 0.00 to +0.02 Å for Al–O (1.72 to 1.80 Å long, and changing most at 1.78), −0.08 to +0.07 Å for Sc–O (1.99 to 2.22 Å long, and changing most at 2.22) and −0.04 to +0.04 Å for Ca–O (2.33 to 2.73 Å long, and changing most at 2.33).", "For the three strongest lines, the sites with at least 15% of the kinetic energy are: O4 (36%) and O3 (30%) in the A line at 324 cm⁻¹; O2 (27%) and O1 (25%) in the A line at 405 cm⁻¹; O3 (32%) in the A line at 321 cm⁻¹. An element's sites are numbered in the structure's order.", "Polar modes are given at their transverse frequencies, with only the Raman area that is scattered within about 15 cm⁻¹ of those. Their longitudinal and oblique waves scatter at other frequencies, up to 1048 cm⁻¹, and are left out of the lines, the total and the shares."]}, "run_times": {"this_property": ["r²SCAN DFPT Γ-point phonons, permittivity and Born charges with their ground state (20 atoms, 45 k-points, further k-points of its own for the field's response): 43 s on 16 vCPUs (AMD EPYC).", "r²SCAN DFPT Raman tensors and χ⁽²⁾ with their ground state (20 atoms, 3×3×3 k-mesh, 36-point k-mesh for the density and further k-points of its own for the field's response): 46 s on 16 vCPUs (AMD EPYC).", "Together these used 24 vCPU-minutes."]}}